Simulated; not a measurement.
{"formula": "Sn2SbSe", "space_group": "P4mm", "property": "relaxed structure and formation energy", "method": {"name": "r²SCAN+rVV10", "program": "dft"}, "notes": ["A learned potential took the relaxation's first steps, and DFT finished it. No distortion of lower symmetry was looked for, except any that an order of spins or orbitals brings, so the crystal may be unstable against one.", "The values with spin–orbit coupling rest on a further run, with no atom moved. All the others leave it out.", "The hull is built from a list of measured and predicted phases of these elements, in the same method. Most of those were relaxed by a learned potential and then loosely by DFT, which in a few left the potential's cell as it was.", "The states at the Fermi level are averaged over about 0.1 eV.", "A label such as Sn1 counts that element's sites, in the structure's order.", "The formation energy is relative to grey Sn, rhombohedral Sb and trigonal Se.", "Our list of phases has no other structure of this formula, so none was compared."], "values": {"formation_energy_eV_per_atom": -0.21, "energy_above_hull_meV_per_atom": 36, "cohesive_energy_eV_per_atom": 3.32, "band_gap_eV": 0.0, "states_at_fermi_level_per_eV_per_atom": 0.25, "unenhanced_sommerfeld_coefficient_mJ_per_K2_per_mol_of_atoms": 0.6, "density_g_per_cm3": 6.45, "volume_Å3_per_atom": 28.19, "magnetic_order": "none", "formation_energy_with_spin_orbit_eV_per_atom": -0.204, "band_gap_with_spin_orbit_eV": 0.0, "states_at_fermi_level_with_spin_orbit_per_eV_per_atom": 0.25, "dimensions_of_bonding": 3, "is_polar": true, "nearest_neighbours_Å": {"Sn–Se": 2.73, "Sn–Sb": 3.02}, "neighbours": {"Sn1": "4 Se at 2.99 Å and 2 Sb at 3.03 and 3.28 Å [SnSe₄, all to one side, with angles of 90 and 174°]", "Sn2": "1 Se at 2.73 Å and 4 Sb at 3.02 Å", "Sb": "6 Sn (4 at 3.02, 1 at 3.03 and 1 at 3.28 Å) [octahedron, angles 82 to 98°]", "Se": "5 Sn (1 at 2.73 and 4 at 2.99 Å) [SeSn₅ square pyramid]"}, "lowest_mixture_of_other_formulas": [{"formula": "SnSe", "space_group": "Pnma", "share_of_atoms": 0.5, "formation_energy_eV_per_atom": -0.478, "structure_is_from": "the Materials Project"}, {"formula": "SnSb", "space_group": "C2/m", "share_of_atoms": 0.5, "formation_energy_eV_per_atom": -0.014, "structure_is_by_analogy": true}], "energy_above_that_mixture_meV_per_atom": 36}, "structure": {"cell": {"a": 4.228, "c": 6.308}, "sites": [["Sn", "1a", 0, 0, 0], ["Sn", "1b", 0.5, 0.5, 0.4575], ["Sb", "1a", 0, 0, 0.5203], ["Se", "1b", 0.5, 0.5, 0.0244]], "relaxed_in": "r²SCAN+rVV10", "before_relaxation": {"source": "a calculated one from the Alexandria database", "space_group": "P4mm", "cell": {"a": 4.272, "c": 6.442}, "sites": [["Sn", "1a", 0, 0, 0], ["Sn", "1b", 0.5, 0.5, 0.451], ["Sb", "1a", 0, 0, 0.5229], ["Se", "1b", 0.5, 0.5, 0.0242]]}}, "notes_on_the_results": {"notes": ["Through its 4 Se, Sn1 shares edges with 4 Sn, and corners with 8 Sn (Sn–Se–Sn 93 to 174°). Through its 1 Se, Sn2 shares corners with 4 Sn (Sn–Se–Sn 93°). That count leaves out Sb.", "No moments survive from a start with parallel spins. The first, coarse run had moments, which died in the relaxation."], "on_the_method": {"known_error": "On compounds with a large volume per atom in our tests, it missed measured formation enthalpies by 0.06 eV per atom and volumes by 1.7% on average. Its competing phases and elements may have used any of our builds. Put on one zero, their energies agreed within 0.13 meV per atom in nine of ten, but about one magnetic run in fifty ended in another state."}}, "run_times": {"relaxation_and_ground_state": ["The learned potential PET-MAD, first guess at the structure, which DFT may not use (4 atoms): 15 s on 4 vCPUs (AMD EPYC).", "r²SCAN+rVV10 single point, 3 runs (4 atoms): from 6 s (294 k-points, light settings) to 10 s (294 k-points, spin-polarised, light settings) on 4 vCPUs (AMD EPYC), summing to 25 s.", "r²SCAN+rVV10 relaxation, 3 runs (4 atoms, 7 steps): from 11 s (360 k-points, spin-polarised) to 17 s (1,792 k-points) on 16 vCPUs (AMD EPYC), summing to 42 s.", "r²SCAN+rVV10 single point with band energies (4 atoms, 392 k-points, bands at 186 k-points): 13 s on 4 vCPUs (AMD EPYC).", "r²SCAN+rVV10 single point with density of states (4 atoms, 1,372 k-points): 19 s on 4 vCPUs (AMD EPYC).", "r²SCAN+rVV10+SOC single point with density of states (4 atoms, 1,372 k-points): 17 s on 16 vCPUs (AMD EPYC).", "Together these used 21 vCPU-minutes."]}}